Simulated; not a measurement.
{"material": "amorphous Ga₅₂Zn₃₄Sn₁₄ oxide", "family": "amorphous oxide semiconductors", "design": {"base": "Ga", "second": "Zn", "second_percent": 34, "third": "Sn", "third_percent": 14, "fourth": null, "fourth_percent": 0}, "nominal_atomic_percent": {"Ga": 21.67, "O": 58.33, "Sn": 5.83, "Zn": 14.17}, "method": "One cell of this glass, which learned potentials quenched from the melt and DFT then relaxed. One cell's values scatter about the glass's. Springs kept the hot anions from pairing. So fast a quench leaves more disorder than a real glass has, and the composition may really crystallise or unmix. VASP then calculated the cells in r²SCAN+rVV10 at one k-point, without spin. A cell counts as relaxed if no force is over 0.15 eV/Å. A learned potential proposes how the ions follow a strain or a field, and directions in which it slides are pinned. That can leave one cell's modulus a fifth too high. The moduli are Voigt's averages, an upper bound. Neighbours are counted within 1.32 times the cation's usual distance to its three nearest anions, and their means are over the cations. The mean bond length averages each kind of bond's median. The formation energy is from the elements' crystals and molecules, whose runs had their own cutoff and k-meshes, with no correction. The electrons' responses are plain r²SCAN's. The spectrum is of independent electrons on a finer mesh, with the empty bands raised by HSE06's shift. Tauc's line is fitted where α is 30,000 to 200,000 per cm, and no gap is given where it ends well below the cells' lowest transitions. The index is at 633 nm, from ε∞ in a finite field, with that spectrum's dispersion.", "check_against_measurements": {"summary": "Against measurements on dense films and bulk glasses of oxides and oxynitrides, this method's mean error, and its root-mean-square error in a change, were: density 1% low and 5% (45 cases); Young's modulus 18% low and 21% (29 cases); index 1% high and 3% (34 cases); dielectric constant κ 3% low and 37% (76 cases); Tauc gap 13% low and 23% (31 cases, and 1 with no value). Over amorphous materials of all sorts, they were 1% high and 2% for 50 bond lengths, and 1% high and 13% for 53 coordination numbers. No formation energy or thermal conductivity was compared.", "properties": {"density": {"bar": "met", "least_change_taken_as_resolved": "12%"}, "Young's modulus": {"bar": "missed, with an error in a change of 21% (23% among films), against a bar of 11% and 64% for predicting no change", "least_change_taken_as_resolved": "26%"}, "refractive index": {"bar": "missed, with an error in a change of 4.1% among films, against a bar of 3.5% and 19% for predicting no change", "least_change_taken_as_resolved": "7%"}, "dielectric constant κ": {"bar": "missed, with an error in a change of 37% (45% among films), against a bar of 15% and 90% for predicting no change", "least_change_taken_as_resolved": "57%"}, "mean bond length": {"bar": "missed, with an error in a change of 2.7% among films, against a bar of 2% and 22% for predicting no change", "least_change_taken_as_resolved": "4%"}, "mean coordination number": {"bar": "missed, with an error in a change of 13% (15% among films), against a bar of 10% and 69% for predicting no change", "least_change_taken_as_resolved": "17%"}}}, "atoms_in_the_cell": {"Ga": 22, "O": 60, "Sn": 6, "Zn": 15}, "density_g_per_cm3": 5.638, "youngs_modulus_gpa": 104.018, "mean_coordination": 4.651, "mean_bond_length_angstrom": 1.959, "formation_energy_ev_per_atom": -1.824, "bulk_modulus_gpa": 119.222, "shear_modulus_gpa": 38.395, "failures": [], "structure_from_the_learned_potential": {"cubic_cell_side_angstrom": 10.744, "positions_angstrom": {"Ga": [[0.304, 9.561, 8.455], [4.555, 6.332, 2.613], [1.998, 5.488, 4.725], [8.485, 7.161, 2.167], [3.398, 5.014, 7.336], [9.149, 4.376, 0.409], [3.849, 2.57, 10.543], [4.39, 1.224, 2.788], [9.97, 2.124, 9.027], [6.47, 0.131, 6.091], [2.909, 3.81, 2.379], [0.692, 5.962, 9.027], [5.37, 7.913, 5.39], [3.98, 1.697, 7.777], [1.469, 1.188, 2.001], [2.332, 8.208, 10.711], [8.984, 1.416, 1.349], [9.746, 5.048, 3.65], [6.96, 2.856, 9.293], [6.339, 7.745, 0.325], [9.448, 7.9, 6.892], [3.728, 5.885, 10.302]], "O": [[7.258, 4.039, 7.816], [8.363, 6.683, 7.658], [5.204, 2.104, 1.252], [6.991, 8.31, 2.103], [1.268, 2.946, 2.548], [1.103, 9.401, 10.167], [4.745, 6.837, 0.833], [9.853, 2.69, 0.004], [2.644, 0.426, 3.368], [1.986, 8.898, 4.58], [2.167, 8.136, 1.763], [10.619, 0.468, 1.522], [3.532, 7.826, 9.412], [5.328, 2.073, 9.373], [4.362, 8.623, 6.726], [6.591, 10.006, 7.773], [9.627, 8.597, 5.234], [4.847, 10.204, 2.099], [3.556, 4.231, 0.621], [4.222, 3.521, 6.839], [6.913, 3.428, 5.122], [6.592, 9.317, 5.013], [8.178, 1.645, 8.448], [0.255, 0.66, 8.951], [1.736, 4.841, 8.096], [2.985, 6.306, 6.035], [7.333, 4.046, 10.617], [0.44, 6.212, 4.077], [2.423, 1.486, 6.566], [9.878, 5.441, 9.781], [0.165, 0.802, 4.795], [4.592, 7.77, 3.742], [9.073, 8.956, 10.128], [7.755, 0.74, 0.083], [0.199, 7.537, 8.065], [6.021, 6.278, 5.964], [4.615, 5.362, 8.734], [9.32, 9.713, 7.601], [6.058, 9.51, 10.322], [10.074, 5.224, 1.819], [5.791, 5.03, 2.806], [1.489, 9.615, 7.034], [8.083, 1.086, 5.723], [8.301, 0.276, 2.856], [3.77, 10.719, 8.811], [1.65, 3.853, 5.339], [6.262, 7.445, 9.095], [8.314, 6.192, 3.741], [10.137, 8.029, 2.142], [7.837, 6.605, 0.519], [2.735, 2.444, 9.03], [1.806, 6.326, 10.557], [8.249, 2.954, 2.172], [10.176, 3.088, 7.464], [5.081, 1.176, 6.385], [9.546, 3.585, 4.737], [2.768, 1.229, 0.709], [2.834, 5.563, 2.993], [3.973, 2.88, 3.53], [5.906, 0.987, 3.925]], "Sn": [[6.491, 5.899, 7.877], [6.628, 9.986, 3.079], [4.901, 9.104, 8.614], [1.892, 0.036, 5.385], [8.442, 3.011, 6.427], [7.992, 10.33, 9.161]], "Zn": [[8.82, 7.068, 9.615], [5.743, 0.503, 0.325], [3.265, 9.137, 2.983], [9.462, 10.49, 5.504], [7.635, 2.036, 3.78], [0.237, 8.205, 3.944], [2.441, 8.073, 6.5], [2.078, 0.604, 9.663], [4.944, 2.807, 5.232], [6.426, 3.661, 1.593], [6.774, 5.233, 4.439], [1.428, 3.08, 7.159], [0.524, 2.662, 4.392], [10.359, 9.441, 0.814], [0.896, 6.519, 1.794]]}}, "structure_relaxed_by_dft": {"cubic_cell_side_angstrom": 10.723, "positions_angstrom": {"Ga": [[0.29, 9.529, 8.441], [4.529, 6.343, 2.589], [2.002, 5.486, 4.724], [8.508, 7.121, 2.158], [3.427, 4.994, 7.31], [9.103, 4.403, 0.423], [3.821, 2.567, 10.519], [4.39, 1.227, 2.778], [9.946, 2.146, 9.025], [6.442, 0.131, 6.054], [2.892, 3.814, 2.369], [0.696, 5.951, 9.027], [5.364, 7.895, 5.381], [3.945, 1.67, 7.762], [1.46, 1.188, 2.027], [2.347, 8.198, 10.696], [8.963, 1.435, 1.343], [9.726, 5.036, 3.675], [6.935, 2.831, 9.284], [6.354, 7.724, 0.312], [9.437, 7.87, 6.843], [3.719, 5.875, 10.266]], "O": [[7.244, 4.022, 7.808], [8.355, 6.638, 7.608], [5.194, 2.111, 1.246], [7.023, 8.299, 2.067], [1.244, 2.955, 2.561], [1.101, 9.381, 10.154], [4.74, 6.843, 0.81], [9.829, 2.71, 0.025], [2.659, 0.432, 3.383], [2.017, 8.872, 4.578], [2.205, 8.135, 1.774], [10.6, 0.474, 1.51], [3.518, 7.794, 9.358], [5.294, 2.043, 9.346], [4.352, 8.646, 6.698], [6.56, 10.014, 7.753], [9.619, 8.579, 5.188], [4.856, 10.187, 2.064], [3.537, 4.237, 0.61], [4.25, 3.479, 6.86], [6.886, 3.411, 5.129], [6.61, 9.282, 4.993], [8.161, 1.656, 8.398], [0.204, 0.646, 8.952], [1.773, 4.858, 8.096], [3.038, 6.298, 6.011], [7.29, 4.043, 10.594], [0.431, 6.209, 4.113], [2.37, 1.479, 6.58], [9.85, 5.405, 9.738], [0.176, 0.778, 4.771], [4.614, 7.782, 3.717], [9.042, 8.939, 10.107], [7.732, 0.779, 0.048], [0.188, 7.518, 8.061], [5.988, 6.251, 5.959], [4.64, 5.329, 8.726], [9.281, 9.68, 7.571], [6.057, 9.495, 10.288], [10.039, 5.243, 1.835], [5.755, 5.029, 2.803], [1.474, 9.583, 7.022], [8.063, 1.085, 5.708], [8.288, 0.288, 2.829], [3.733, 10.684, 8.816], [1.686, 3.847, 5.36], [6.265, 7.436, 9.061], [8.285, 6.181, 3.752], [10.155, 8.009, 2.126], [7.846, 6.553, 0.504], [2.681, 2.433, 9.017], [1.796, 6.321, 10.565], [8.226, 2.979, 2.182], [10.162, 3.117, 7.464], [4.981, 1.1, 6.32], [9.531, 3.566, 4.763], [2.761, 1.225, 0.724], [2.797, 5.583, 2.964], [3.969, 2.892, 3.525], [5.908, 0.971, 3.914]], "Sn": [[6.488, 5.873, 7.861], [6.63, 9.952, 3.058], [4.889, 9.091, 8.593], [1.9, 0.024, 5.39], [8.42, 2.994, 6.438], [7.975, 10.315, 9.127]], "Zn": [[8.817, 7.056, 9.566], [5.716, 0.507, 0.302], [3.288, 9.146, 2.984], [9.44, 10.467, 5.493], [7.627, 2.039, 3.782], [0.275, 8.21, 3.916], [2.443, 8.044, 6.498], [2.034, 0.59, 9.673], [4.921, 2.79, 5.224], [6.396, 3.667, 1.598], [6.749, 5.213, 4.432], [1.424, 3.086, 7.197], [0.539, 2.65, 4.433], [10.331, 9.425, 0.81], [0.942, 6.487, 1.814]]}}, "run_times": ["melt and quench on the learned potential PET-MAD-S 1.6 (with VASP's single points, to correct its pressure), 6 runs (101 to 103 atoms): 2,626 to 5,003 s each on 16 vCPUs (AMD EPYC, Intel Xeon).", "r²SCAN+rVV10 relaxation in VASP, 6 runs (101 to 103 atoms): 940 to 6,229 s each on 16 vCPUs (AMD EPYC, Intel Xeon).", "r²SCAN response to a field in VASP, 4 runs (101 to 103 atoms): 1,645 to 3,281 s each on 16 vCPUs (AMD EPYC, Intel Xeon).", "r²SCAN+rVV10 force constants in VASP, 4 runs (101 to 103 atoms): 1,890 to 2,364 s each on 16 vCPUs (AMD EPYC, Intel Xeon).", "r²SCAN+rVV10 elastic constants in VASP, 6 runs (101 to 103 atoms): 2,541 to 4,186 s each on 16 vCPUs (AMD EPYC, Intel Xeon).", "HSE06 levels in VASP, 4 runs (101 to 103 atoms): 376 to 446 s each on 16 vCPUs (AMD EPYC, Intel Xeon).", "r²SCAN optical spectrum in VASP, 4 runs (101 to 103 atoms): 1,319 to 2,630 s each on 16 vCPUs (AMD EPYC)."]}